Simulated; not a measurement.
{"formula": "K3ZnNp2O9", "space_group": "P-3m1", "property": "band gap", "method": {"name": "HSE06, without phonons or spin–orbit coupling", "program": "dft", "known_error": "We have no test on such magnets, and in our tests on four magnetic dioxides of actinides HSE06 missed the measured gap by 0.3 eV on average."}, "notes": ["HSE06 with spin–orbit coupling isn't set up here for magnets.", "Spin–orbit coupling, which is left out, splits a partly filled f shell, and may change this gap markedly.", "The remaining notes are on the crystal's structure and ground state.", "A partly filled 5f shell has several states in r²SCAN, and a calculation can end in one that is up to 0.1 eV per atom above the lowest, with another gap and another ranking of the magnetic orders.", "The ground state's moments on neptunium are the spins alone, without the orbital moments that spin–orbit coupling brings. The real moments on neptunium, and their order, may be quite different, or they may vanish.", "r²SCAN can give a metal moments that are too large, or that the real one lacks, and can choose the wrong order."], "caution": "Some of these results are doubtful; see the notes after them.", "structure": {"cell": {"a": 5.85, "c": 7.195}, "sites": [["K", "1a", 0, 0, 0], ["K", "2d", "1/3", "2/3", 0.3429], ["Zn", "1b", 0, 0, 0.5], ["Np", "2d", "1/3", "2/3", 0.823], ["O", "3e", 0.5, 0, 0], ["O", "6i", 0.1714, 0.8286, 0.6712]], "relaxed_in": "r²SCAN", "starting_structure": "a calculated one from the Alexandria database"}, "values": {"band_gap_eV": 2.1, "gap_type": "indirect, but nearly direct", "least_direct_gap_eV": 2.12, "least_direct_gap_at": "A", "band_gap_with_spin_orbit_eV": null, "sizes_of_the_largest_moments_within_atomic_spheres_μB": {"Np": 0.99}}, "ground_state": {"method": "r²SCAN", "program": "dft", "energy_above_hull_meV_per_atom": 77, "band_gap_eV": 0.0, "band_gap_with_spin_orbit_eV": 0.0, "magnetic_order": "antiferromagnetic"}, "notes_on_the_results": {"notes": ["HSE06's run for the gap ends with other moments than the ground state's: the net moment per formula unit goes from 0.00 to 1.00 μB.", "The structure was relaxed as a metal's, since r²SCAN leaves it no gap.", "The remaining notes are on the crystal's structure and ground state.", "The ground state's Fermi level lies less than 0.1 eV above a gap of about 0.4 eV, with 1 electron between them for every 15 atoms, and less than 0.1 eV below a gap of about 1.4 eV, with 1 hole between them for every 15 atoms. r²SCAN puts the filled 5f levels of neptunium too high and the empty ones too low, which can close a gap. Such salts are usually insulators, so the real crystal may well have a gap."]}, "run_times": {"this_property": ["HSE06 single point with band energies, 3 runs (15 atoms, 100 k-points, bands at 4 k-points, spin-polarised): 2.5 to 6.4 min each on 16 vCPUs (AMD EPYC), summing to 15 min.", "PBEsol+U single point, 2 runs (15 atoms, 18 k-points, spin-polarised): 7 to 8 s each on 4 vCPUs (AMD EPYC).", "PBEsol+U search for the lowest filling of the orbitals (15 atoms, 18 k-points, spin-polarised, light settings): 5 s on 4 vCPUs (AMD EPYC).", "Together these used 4.1 vCPU-hours."]}}